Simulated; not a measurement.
{"fragment": "TiCpCl3", "formula": "TiC5H5Cl3", "abbreviations": {"Cp": "cyclopentadienyl, C5H5"}, "face": "C49-TiSi₂(021)", "about": "Part of a network of reactions for the thermal atomic layer deposition of TiSi2 on itself. The slab was cut from the crystal at rev-vdW-DF2's lattice (a = 3.537, b = 13.585, c = 3.572 Å), and is 8.6 Å thick, with its lowest 56% of atoms held and Si outermost. In rev-vdW-DF2 it had the lowest surface energy, by only 0.1%, of 34 endings of 9 low-index faces that aren't polar, each in its smallest cell, at chemical potentials midway between those of the film's equilibria with its two neighbouring solids. In rev-vdW-DF2's tests of this slab with Cl, CO and an adatom, a finer k-mesh than the energies' moved an energy of adsorption by up to 0.010 eV (0.7%), a wider cell (where the site was the same) by 0.01 eV (0.8%), and more held layers by 0.04 eV (3.3%), where the percentages are of those energies' mean size. By rev-vdW-DF2's static energies this ending would take up more Si even at the film's Si-poor limit, so a lone fragment here binds to a face that would probably be partly covered. The solid TiSi2 of a cycle's reactions is the usual form, against which this one's static energy is -0.015 eV an atom in rev-vdW-DF2. The film is taken to be this form of the crystal, though it may grow in another, or be amorphous.", "method": "Plane-wave PAW DFT. rev-vdW-DF2 made the structures and vibrations, from starts that learned potentials proposed, and r²SCAN+rVV10, optB88-vdW and RPBE are single points on those structures. optB88-vdW is close kin to rev-vdW-DF2, so their agreement shows little, and RPBE has no dispersion, so it binds large fragments too weakly. A star marks what is adsorbed. Each fragment is alone in its cell on a clean face, where a film that grows is crowded and rough. Energies are electronic, with no zero-point energy unless they say so. The slab is Ti30Si60, with its lowest 50 atoms held, in a cell of 1.36 nm² by 27.5 Å, with a dipole correction. Its k-mesh is 2×2 shifted for structures and 3×3 for energies, which are extrapolated from a Gaussian smearing of 0.2 eV. Each energy had a search for lower electronic states. rev-vdW-DF2's also tested for a magnet, and the other methods have spin only where it found one. Free molecules and solids were relaxed in rev-vdW-DF2 too, in cells and meshes of their own, and each method has one cutoff for them and the slab. Atoms count as bonded within 1.22 times the sum of their covalent radii plus 0.1 Å, and hollows of different stacking aren't told apart. Wavenumbers are with the slab held still, so by the reduced mass the stretch of a bond to one of its atoms is too low, by up to about half where that atom is much the lighter.", "search": "The learned potential PET-MAD relaxed 112 starts, which were made by bringing the free molecule down onto the face, so a form that lies behind a barrier isn't among them. It then tried 96 changes to the lowest. Another learned potential relaxed 144 more starts. DFT relaxed 5 of the proposed structures. Its metal stayed off the slab. ", "known_errors": ["Against 9 binding energies of H, O and small molecules on Ru, Rh and Ir, derived from measurements, the mean absolute error was 0.33 eV (29% of the mean size) in rev-vdW-DF2, 0.49 (43%) in r²SCAN+rVV10, 0.33 (29%) in optB88-vdW and 0.29 (25%) in RPBE. In rev-vdW-DF2, all of them were too strong. RPBE's error is mostly that of NH₃ and two alkanes, which it binds too weakly or not at all. In rev-vdW-DF2, 7 differences between them of over 0.2 eV (0.61 on average) were 25% off, and 100% had the right sign. So rev-vdW-DF2 missed our pass mark (0.2 eV and 25%, with differences under 50% off and 85% right in sign). Trends between faces are barely tested. No measured case had a halogen, a precursor or a large ligand, or was on Mo or a compound.", "In all 26 whole reactions that were checked against tabulated enthalpies (of metal halides, carbonyls and RuO₄), all four methods put the way from the gaseous precursor to the film too far uphill, by a mean 1.6 to 1.9 eV a molecule (47% to 57% of the mean size). Their spread doesn't show this error, and how it's shared among the steps is unknown.", "A random 75 early fragments were searched again, about three times as hard and from another seed. In rev-vdW-DF2 that found a state over 0.1 eV lower (3% of a mean formation energy) in 6 of them, by at most 0.8 eV. The larger ones among them had had about 50 to 65 starts on PET-MAD, where later ones have 112."], "adsorption_energy_eV": {"reaction": "TiCpCl3(g) → TiCpCl3*", "rev-vdW-DF2": -0.49, "r²SCAN+rVV10": -0.74, "optB88-vdW": -0.54, "RPBE": 0.87, "range": "1.61 eV, 244% of their mean size (0.25 eV without RPBE)", "signs": "differ, but only by RPBE's"}, "formation_energy_eV": {"reaction": "Ti(solid) + 5 CH4(g) + 3 HCl(g) → TiCpCl3* + 9 H2(g)", "rev-vdW-DF2": 0.65, "r²SCAN+rVV10": 0.83, "optB88-vdW": 0.36, "RPBE": 2.96, "range": "2.60 eV, 217% of their mean size (0.47 eV without RPBE)", "signs": "agree"}, "desorption": {"about": "Whole, by detailed balance with an ideal gas, assuming that every collision sticks with no barrier, on 15 sites a nm². It may react sooner. The adsorbate's atoms vibrate harmonically on a rigid slab, with imaginary modes and those under 50 cm⁻¹ raised to that, which understates the entropy of what is loosely bound.", "°C": [200, 300, 400], "rev-vdW-DF2_zero_point_change_on_adsorbing_eV": -0.01, "free_energy_of_adsorption_at_10_Pa_eV": {"rev-vdW-DF2": [0.83, 1.09, 1.35], "r²SCAN+rVV10": [0.58, 0.85, 1.11], "optB88-vdW": [0.78, 1.05, 1.31]}, "log10_rate_constant_per_s": {"rev-vdW-DF2": [12.5, 13.3, 13.8], "r²SCAN+rVV10": [9.9, 11.1, 11.9], "optB88-vdW": [12.1, 12.9, 13.5], "range": [2.6, 2.2, 1.9]}, "unbound_at_this_structure_or_too_weakly_bound_for_a_rate_in": ["RPBE"]}, "in_rev-vdW-DF2": {"bonded": "Cl to 1 Si and 1 Ti (×2)", "bonds_to_the_slab_Å": {"Cl12–Si(s)": [2.39], "Cl12–Ti(s)": [2.67], "Cl14–Si(s)": [2.39], "Cl14–Ti(s)": [2.67]}, "own_bonds_Å": {"Ti1–C2": 2.4, "Ti1–C4": 2.31, "C2–C4": 1.42, "Ti1–C6": 2.27, "C4–C6": 1.43, "Ti1–C8": 2.31, "C6–C8": 1.43, "Ti1–C10": 2.4, "C2–C10": 1.41, "C8–C10": 1.42, "Ti1–Cl12": 2.44, "Ti1–Cl13": 2.24, "Ti1–Cl14": 2.44}, "bader_charge_e": -0.72, "bader_charges_e": {"Ti1": 1.65, "C2": -0.12, "C4": -0.16, "C6": -0.15, "C8": -0.16, "C10": -0.12, "Cl12": -0.7, "Cl13": -0.59, "Cl14": -0.7}, "work_function_eV": {"clean": 4.95, "with_it": 4.13}, "d_band_centre_of_the_bonded_atoms_when_clean_eV": 1.01, "moment_of_the_cell_μB": 0.99, "largest_move_of_a_slab_atom_Å": 0.39, "wavenumbers_cm-1": "36 38 47 57 62 69 92 115 135 146 157 172 227 233 284 330 359 429 592 595 789 797 817 826 828 879 913 1001 1007 1052 1053 1119 1248 1349 1356 1417 1428 3114 3124 3138 3141 3156", "poses_and_their_eV_above_it_on_the_structures_mesh": [["Cl to 1 Si and 1 Ti (×2)", 0.0], ["Cl to 1 Si and 1 Ti (×2)", 0.03], ["Cl to 1 Si and 1 Ti", 0.08]], "structure_Å": "Ti1 0.00 0.00 2.89; C2 -2.01 -1.24 3.31; H3 -2.84 -1.23 2.61; C4 -1.77 -0.29 4.34; H5 -2.41 0.56 4.58; C6 -0.56 -0.65 4.99; H7 -0.09 -0.11 5.82; C8 -0.04 -1.80 4.34; H9 0.90 -2.31 4.57; C10 -0.95 -2.17 3.31; H11 -0.82 -2.99 2.60; Cl12 -1.42 1.21 1.31; Cl13 1.40 1.62 3.53; Cl14 1.40 -1.23 1.31; Ti(s) -0.48 2.13 -1.02; Si(s) -2.33 0.03 -0.56; Ti(s) 2.18 -0.18 -1.02; Si(s) 0.36 -2.30 -0.56"}, "run_times": ["a search for a fragment's poses with the learned potential PET-MAD (104 atoms): 1,159 s on 16 vCPUs (Intel Xeon).", "relaxations with a learned potential, and not DFT (104 atoms): 32 s on one shared H100.", "rev-vdW-DF2 relaxation of a slab, 7 runs (90 to 104 atoms): 52 to 1,912 s each on 16 vCPUs (Intel Xeon).", "rev-vdW-DF2 single point on a slab, with a search for lower electronic states, 2 runs (90 atoms): 22 to 345 s each on 16 vCPUs (AMD EPYC).", "r²SCAN+rVV10 single point on a slab, with a search for lower electronic states (90 atoms): 124 s on 16 vCPUs (AMD EPYC).", "optB88-vdW single point on a slab, with a search for lower electronic states (90 atoms): 68 s on 16 vCPUs (Intel Xeon).", "RPBE single point on a slab, with a search for lower electronic states (90 atoms): 38 s on 16 vCPUs (AMD EPYC).", "rev-vdW-DF2 single point on a slab, with a search for lower electronic states, 2 runs (104 atoms): 320 to 678 s each on 32 vCPUs (Intel Xeon).", "rev-vdW-DF2 force constants of an adsorbate by finite differences in the DFT code, 3 runs (104 atoms): 863 to 2,409 s each on 16 vCPUs (AMD EPYC).", "r²SCAN+rVV10 single point on a slab, with a search for lower electronic states (104 atoms): 1,123 s on 32 vCPUs (Intel Xeon).", "optB88-vdW single point on a slab, with a search for lower electronic states (104 atoms): 237 s on 32 vCPUs (AMD EPYC).", "RPBE single point on a slab, with a search for lower electronic states (104 atoms): 105 s on 32 vCPUs (AMD EPYC)."]}